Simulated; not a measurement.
{"formula": "ZrGeTe3", "space_group": "Pnma", "property": "band gap under pressure", "method": {"name": "r²SCAN+rVV10, from cells of slightly less and more volume with the shape and atoms relaxed, at 0 K", "program": "dft", "known_error": "In our tests of r²SCAN on nine mostly stiff crystals without moments, the gap's dE/d ln V was on average 1.0 eV from the measured one and its dE/dP 7 meV per GPa, though a soft crystal's error per GPa can be many times that."}, "notes": ["Its molecules, chains or layers are only weakly bound to one another, so the modulus, and any slope per GPa, is rough.", "The remaining notes are on the crystal's structure and ground state.", "The ground state's band edges weren't searched for again with spin–orbit coupling, so its gap with that may be too wide. The ground state's two gaps alone don't show whether spin–orbit coupling has inverted the bands.", "With spin–orbit coupling a gap in r²SCAN+rVV10 is usually too narrow, unless the bands are inverted, so it needn't be nearer the real one than the gap without."], "caution": "Some of these results are doubtful; see the notes after them.", "values": {"gap_slope_with_pressure_meV_per_GPa": null, "gap_slope_with_log_volume_eV": null, "least_direct_gap_slope_with_log_volume_eV": null, "hydrostatic_bulk_modulus_GPa": 20.3}, "structure": {"cell": {"a": 10.487, "b": 4.021, "c": 15.074}, "sites": [["Zr", "4c", 0.1566, 0.25, 0.0412], ["Ge", "4c", 0.0692, 0.25, 0.6393], ["Te", "4c", 0.0077, 0.25, 0.8802], ["Te", "4c", 0.1697, 0.25, 0.4696], ["Te", "4c", 0.2842, 0.25, 0.2113]], "relaxed_in": "r²SCAN+rVV10", "starting_structure": "a calculated one from the Alexandria database"}, "ground_state": {"method": "r²SCAN+rVV10", "program": "dft", "energy_above_hull_meV_per_atom": 57, "band_gap_eV": 0.17, "band_gap_with_spin_orbit_eV": 0.07, "magnetic_order": "none"}, "notes_on_the_results": {"notes": ["With 1% less and more volume (steps of 0.01 in ln V), and the shape and atoms relaxed, the pressure changes by +0.21 and −0.19 GPa, which is a bulk modulus of 20.3 GPa. Each 1% of volume changes a by 0.30%, b by 0.14% and c by 0.56%.", "The r²SCAN+rVV10 gap changes by 0 meV when squeezed and by +5 meV when stretched. Those make no single slope. The squeezed side alone gives a dE/d ln V of −0.02 eV and the stretched side 0.52, and neither counts as a result.", "The least direct gap changes by 0 meV when squeezed and by +5 meV when stretched. Those make no single slope. The squeezed side alone gives a dE/d ln V of −0.02 eV and the stretched side 0.52, and neither counts as a result.", "Spin–orbit coupling more than halves the gap in r²SCAN+rVV10, so these values, which leave it out, may be far off.", "The remaining notes are on the crystal's structure and ground state.", "In r²SCAN+rVV10, a gap as narrow as this crystal's is often half the real one, or less."]}, "run_times": {"this_property": ["r²SCAN+rVV10 relaxation in a fixed cell, 6 runs (20 atoms, 60 k-points): from 9 s (1 step) to 48 s (6 steps) on 16 vCPUs, summing to 2.6 min.", "r²SCAN+rVV10 single point with band energies, 2 runs (20 atoms, bands at 64 k-points): 13 s (48 k-points) and 13 s (32 k-points) on 16 vCPUs (AMD EPYC).", "Together these used 48 vCPU-minutes."]}}